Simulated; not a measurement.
{"film": "amorphous Ta₂O₅", "guest": "Zn", "charge": "+2", "method": "Plane-wave PAW DFT in our DFT code, at Γ, in fixed periodic cells with one added atom of the guest. Many starts were proposed by a learned potential, and r²SCAN found every structure here, with a cutoff of 330 eV, coarse grids and a held total spin. Energies are single points at those structures, with a free spin and the program's search for lower electronic states, in r²SCAN, r²SCAN+rVV10 and PBEsol at 570 eV, and in HSE06 and DD-PBE0 at 510 eV. (The cutoffs are smooth, and the program's warnings quote their upper ends, 10% higher.) Another method may prefer another site, spin or path than r²SCAN's. DD-PBE0 is PBE0 with 1/ε∞ of exact exchange, here 0.23. A full shell with a wide gap was tested for a magnetic state only in r²SCAN. There is no spin–orbit coupling, and no thermal or zero-point term. A cell's highest filled and lowest empty Kohn–Sham levels are given where they lie at the guest, shifted for its images, which can put them outside the gap.", "cells": "The film is modelled by 6 periodic cells, with no surface, which were chosen from 8 for a low energy and a wide gap. First the learned potential PET-MAD-S 1.6 quenched them from the melt at a median rate of about 70 K/ps, with springs to keep hot anions from pairing. r²SCAN, in an earlier build of our DFT code, then aged each by keeping whichever of over 100 local disturbances lowered it, and r²SCAN+rVV10 relaxed it to zero stress. This record uses 3 of them.", "check_against_measurements": "This film and charge haven't been checked. In the method's main check, which it missed, singly charged ions' barriers in SiO₂ and As₂Se₃ were about a quarter too low. Six looser comparisons were from 56% too low to 31% too high, and four disputed or doubtful measurements were missed by factors of 2 to 9.", "known_errors": "Cells' barriers scatter by a median 21% of their mean. A missed chain leaves a barrier too high, and a missed site too low. Searched twice as hard from another seed, 11 barriers under 2.8 eV moved by a mean of 7% (37% at worst). Higher ones are usually too high: 11 moved by a mean of 12% (39% at worst), mostly downwards. The RPA, at r²SCAN's structures, differed from 113 full shells' barriers by a mean of 4%, and VASP's r²SCAN from 14 barriers by 1%. In cells four times as large, 9 barriers at charge +1 moved by a mean of 1.4%, and 3 other saddles weren't found again. Real films have rarer and deeper traps, and other defects, than a few small cells do.", "film_alone": {"atoms_in_a_cell": {"O": 75, "Ta": 30}, "density_g_per_cm3": 7.82, "r²SCAN_permittivity_at_Γ_as_a_median_of_three_cells": {"static": 22.33, "optical": 4.35}, "gap_at_Γ_eV": {"r²SCAN": 3.74, "r²SCAN+rVV10": 3.73, "PBEsol": 3.27, "HSE06": 4.81, "DD-PBE0": 5.39}}, "definitions": "A cell's barrier is the highest top on the lowest chain of hops found that takes the guest from its lowest site to a site at least 10 Å away, and counts from the lowest site. The search, in r²SCAN, pulled the guest from the low sites in many directions, ran elastic bands between some of them, converged the saddles that mattered, and relaxed to both sides of each. The other methods were run only at the first site and r²SCAN's one or two highest tops, so they can miss their own highest. It's that atom's own barrier, with no field and no other defect. The charge is the whole cell's, and the barrier has no correction for its images. The film's strain energy is that of its atoms as they stand, with the guest taken away, over the untouched film. Its lasting change compares the last site with the first, each emptied and relaxed. Two of the film's atoms count as bonded up to 0.33 Å over their covalent radii's sum, unless both are Si, Ge, B or P and they share two or more N, O or C neighbours. A bond is listed as broken or made only if their distance also changes by over 0.5 Å, and a metal's contacts with metals, Si or Ge aren't listed.", "this_charge's_mean_energy_over_the_stablest_at_mid-gap_eV": {"r²SCAN": 0.0, "HSE06": 0.0}, "mean_barrier_eV": {"r²SCAN": 1.39, "r²SCAN+rVV10": 1.38, "PBEsol": 1.28, "HSE06": 1.41, "DD-PBE0": 1.4}, "methods_spread_percent_of_r²SCAN's": 9, "methods_agree_on_the_cells'_order": true, "rates": {"about": "log₁₀ of the rate a second of such a move, from each method's mean barrier, with an assumed prefactor of 10¹³ a second, no field, and the film and the charge unchanged. An error of 0.2 eV is 1.5 powers of ten at 400 °C.", "100 °C": {"r²SCAN": -5.8, "r²SCAN+rVV10": -5.6, "PBEsol": -4.3, "HSE06": -6.0, "DD-PBE0": -5.9, "r²SCAN's_slowest_and_fastest_cells": [-9.3, 0.0]}, "400 °C": {"r²SCAN": 2.6, "r²SCAN+rVV10": 2.7, "PBEsol": 3.4, "HSE06": 2.4, "DD-PBE0": 2.5, "r²SCAN's_slowest_and_fastest_cells": [0.6, 5.8]}}, "by_cell": {"cell 1": {"search": "211 pulls and 8 bands met 58 sites and 17 converged saddles, in 5,396 force calls, of which the last 3,714 gained little or nothing.", "barrier_eV": {"r²SCAN": 1.54, "r²SCAN+rVV10": 1.55, "PBEsol": 1.43, "HSE06": 1.54, "DD-PBE0": 1.54}, "r²SCAN": {"lowest_site": {"film's_bonds_changed": "none", "neighbours_Å": "O 1.91, O 1.95, O 1.96, O 2.01", "guest's_Bader_charge_e": 1.39, "cell's_moment_μB": 0, "film's_strain_energy_eV": 1.73, "atoms_within_3.6_Å_of_the_guest_xyz": "O -0.38 -1.84 -0.33; O 1.80 0.59 0.46; O -1.40 1.03 0.91; O -0.48 1.25 -1.49; O 0.43 -0.01 2.80; Ta -1.35 0.47 2.74; Ta -1.66 2.58 -0.43; O 1.99 0.38 -2.37; O 0.21 3.20 0.06; O -0.58 -0.87 -3.04; Ta -1.29 -2.19 -2.02; Ta 3.08 0.68 -0.98; O -2.41 -1.05 2.17; Ta 0.20 1.03 -3.26; Ta 2.39 0.39 2.45"}, "highest_top": {"distance_from_the_lowest_site_Å": 6.8, "film's_bonds_changed_since_then": "none", "neighbours_Å": "O 1.91, O 2.02, O 2.03, O 2.10, O 2.41", "guest's_Bader_charge_e": 1.36, "cell's_moment_μB": 0, "film's_strain_energy_eV": 2.13, "atoms_within_3.6_Å_of_the_guest_xyz": "O 0.28 -1.47 1.18; O -0.84 0.62 -1.73; O 1.10 1.69 -0.16; O -1.99 -0.57 0.31; O 1.60 -0.45 -1.75; Ta 0.88 1.49 -2.03; O 2.29 0.34 1.82; Ta 0.99 -0.65 2.73; Ta -1.54 -2.57 0.64; Ta -2.79 0.14 -1.29; O -0.42 0.58 2.99; O -1.46 -2.68 -1.28"}, "hops": [{"top_eV": 1.23, "neighbours_at_the_top_Å": "O 1.88, O 1.90, O 1.98, O 2.29", "next_site_eV": 0.54, "neighbours_there_Å": "O 1.93, O 1.95, O 1.95, O 2.06", "guest_moves_Å": 4.0, "film's_largest_move_Å": 0.4}, {"top_eV": 1.27, "neighbours_at_the_top_Å": "O 1.90, O 1.92, O 2.16, O 2.23, O 2.32", "next_site_eV": 0.86, "neighbours_there_Å": "O 1.98, O 1.98, O 2.02, O 2.05, O 2.16", "guest_moves_Å": 2.2, "film's_largest_move_Å": 0.3}, {"top_eV": 1.54, "neighbours_at_the_top_Å": "O 1.91, O 2.02, O 2.03, O 2.10, O 2.41", "next_site_eV": 0.68, "neighbours_there_Å": "O 2.05, O 2.06, O 2.09, O 2.23, O 2.41", "guest_moves_Å": 4.8, "film's_largest_move_Å": 0.4, "lesser_sites_passed": 1}, {"top_eV": 0.92, "neighbours_at_the_top_Å": "O 1.87, O 1.90, O 2.10, O 2.38", "next_site_eV": 0.61, "neighbours_there_Å": "O 1.90, O 1.93, O 1.96, O 2.07", "guest_moves_Å": 2.1, "film's_largest_move_Å": 0.4}, {"top_eV": 1.04, "neighbours_at_the_top_Å": "O 1.81, O 1.95, O 2.16, O 2.22, Ta 2.58", "next_site_eV": 0.27, "neighbours_there_Å": "O 1.93, O 1.97, O 1.98, O 2.02", "guest_moves_Å": 2.4, "film's_largest_move_Å": 0.3}], "film's_bonds_changed_at_the_end": "none", "lasting_change_in_the_film_eV": 0.0}}, "cell 2": {"search": "208 pulls and 14 bands met 46 sites and 10 converged saddles, in 4,823 force calls, of which the last 3,873 gained little or nothing.", "barrier_eV": {"r²SCAN": 0.96, "r²SCAN+rVV10": 0.96, "PBEsol": 0.83, "HSE06": 1.04, "DD-PBE0": 1.02}, "r²SCAN": {"lowest_site": {"film's_bonds_changed": {"broken": {"Ta–O": 1}, "made": {"Ta–O": 2}}, "neighbours_Å": "O 1.99, O 2.00, O 2.10, O 2.13, O 2.20", "guest's_Bader_charge_e": 1.42, "cell's_moment_μB": 0, "film's_strain_energy_eV": 2.31, "atoms_within_3.6_Å_of_the_guest_xyz": "O 1.28 -0.25 1.50; O -1.43 0.46 -1.33; O -0.93 1.20 1.45; O -1.56 -1.29 0.69; O 0.64 1.83 -1.05; O 0.58 -2.88 0.08; Ta 0.51 1.42 2.70; O 1.75 2.27 1.29; Ta -2.39 -0.10 2.05; O 3.12 0.58 -0.34; Ta -1.15 2.53 -1.62; O -0.76 -0.60 3.28; Ta 2.46 2.33 -0.62; Ta -1.45 -3.18 0.23"}, "highest_top": {"distance_from_the_lowest_site_Å": 10.4, "film's_bonds_changed_since_then": {"broken": {"Ta–O": 2}, "made": {"Ta–O": 1}}, "neighbours_Å": "O 1.84, O 1.85, O 1.92", "guest's_Bader_charge_e": 1.32, "cell's_moment_μB": 0, "film's_strain_energy_eV": 1.97, "atoms_within_3.6_Å_of_the_guest_xyz": "O -0.99 1.19 -0.99; O 1.77 -0.21 0.50; O 0.01 -1.91 0.22; O 0.01 -0.55 2.58; O -2.33 -0.24 1.38; Ta -2.71 0.74 -0.24; Ta 1.26 -1.90 1.82; O 1.48 1.71 -1.88; Ta 2.77 1.08 -0.50; O -2.62 -1.16 -1.12; Ta -1.10 -2.94 -0.98; O 2.12 2.43 0.81; O -0.87 2.07 2.55; O -0.64 -2.15 -2.60; O -0.10 3.49 0.13; Ta -0.28 3.09 -1.76; Ta -1.47 0.47 3.25"}, "hops": [{"neighbours_at_the_top_Å": "O 1.97, O 2.04, O 2.05, O 2.47", "neighbours_there_Å": "O 1.91, O 1.98, O 2.03, O 2.11", "guest_moves_Å": 2.1, "film's_largest_move_Å": 1.1, "lesser_sites_passed": 1}, {"neighbours_at_the_top_Å": "O 2.03, O 2.04, O 2.07", "neighbours_there_Å": "O 1.93, O 2.00, O 2.04", "guest_moves_Å": 1.4, "film's_largest_move_Å": 0.5}, {"neighbours_at_the_top_Å": "O 1.81, O 1.86, O 2.25, O 2.47", "neighbours_there_Å": "O 1.88, O 1.95, O 1.98, O 1.98", "guest_moves_Å": 2.8, "film's_largest_move_Å": 0.5}, {"neighbours_at_the_top_Å": "O 1.81, O 1.84, O 1.97", "next_site_eV": 0.0, "neighbours_there_Å": "O 1.93, O 1.95, O 1.95", "guest_moves_Å": 2.8, "film's_largest_move_Å": 0.7, "lesser_sites_passed": 1}, {"neighbours_at_the_top_Å": "O 1.91, O 1.98, O 2.14, O 2.35", "neighbours_there_Å": "O 1.95, O 1.97, O 2.03, O 2.06", "guest_moves_Å": 2.8, "film's_largest_move_Å": 0.6, "lesser_sites_passed": 1}, {"neighbours_at_the_top_Å": "O 1.84, O 1.85, O 1.92", "neighbours_there_Å": "O 1.94, O 2.02, O 2.07, O 2.08", "guest_moves_Å": 3.7, "film's_largest_move_Å": 0.4, "lesser_sites_passed": 1}], "film's_bonds_changed_at_the_end": {"broken": {"Ta–O": 2}, "made": {"Ta–O": 1}}, "lasting_change_in_the_film_eV": 0.0}}, "cell 3": {"search": "165 pulls and 21 bands met 47 sites and 8 converged saddles, in 4,777 force calls, of which the last 3,804 gained little or nothing.", "barrier_eV": {"r²SCAN": 1.65, "r²SCAN+rVV10": 1.64, "PBEsol": 1.58, "HSE06": 1.65, "DD-PBE0": 1.64}, "r²SCAN": {"lowest_site": {"film's_bonds_changed": "none", "neighbours_Å": "O 1.91, O 1.92, O 2.06, O 2.13, O 2.39", "guest's_Bader_charge_e": 1.41, "cell's_moment_μB": 0, "film's_strain_energy_eV": 1.65, "atoms_within_3.6_Å_of_the_guest_xyz": "O -0.24 0.90 1.66; O -0.59 -1.60 -0.89; O -1.03 0.99 -1.48; O 2.05 -0.55 0.23; O 1.44 1.76 -0.73; O -2.14 -1.17 1.19; O 1.26 -0.42 -2.49; Ta 0.53 1.61 -2.56; Ta -1.52 -0.20 2.69; O 0.05 -1.57 2.69; Ta 2.85 1.42 0.39; Ta 0.40 -2.21 -2.39; Ta -2.59 -2.29 -0.27; O 2.43 1.12 2.21"}, "highest_top": {"distance_from_the_lowest_site_Å": 5.7, "film's_bonds_changed_since_then": "none", "neighbours_Å": "O 2.08, O 2.12, O 2.18, O 2.19", "guest's_Bader_charge_e": 1.39, "cell's_moment_μB": 0, "film's_strain_energy_eV": 2.45, "atoms_within_3.6_Å_of_the_guest_xyz": "O -0.70 1.81 0.74; O 2.05 -0.35 -0.43; O -2.17 -0.22 0.14; O -0.21 -0.65 -2.07; O -0.76 1.71 -1.83; O 0.27 -1.55 2.09; O 0.98 -2.52 -0.30; Ta -2.36 1.59 -0.64; Ta 1.46 -1.85 -2.07; Ta 2.17 -1.96 1.16; O 2.56 -0.43 2.14; O 0.33 1.11 3.17; Ta 0.45 2.69 2.10; O 2.15 2.49 1.25"}, "hops": [{"top_eV": 0.85, "neighbours_at_the_top_Å": "O 1.82, O 1.88, O 1.96", "next_site_eV": 0.61, "neighbours_there_Å": "O 1.95, O 1.96, O 2.04, O 2.05", "guest_moves_Å": 2.7, "film's_largest_move_Å": 0.6}, {"top_eV": 1.49, "neighbours_at_the_top_Å": "O 1.85, O 1.90, O 1.94, O 2.35", "next_site_eV": 1.11, "neighbours_there_Å": "O 1.89, O 1.91, O 1.98", "guest_moves_Å": 3.9, "film's_largest_move_Å": 0.7, "lesser_sites_passed": 2}, {"top_eV": 1.65, "neighbours_at_the_top_Å": "O 2.08, O 2.12, O 2.18, O 2.19", "neighbours_there_Å": "O 1.94, O 1.98, O 2.05, O 2.09, O 2.24", "guest_moves_Å": 3.2, "film's_largest_move_Å": 0.7, "lesser_sites_passed": 1}, {"top_eV": 1.47, "neighbours_at_the_top_Å": "O 1.85, O 1.94, O 1.97, O 2.42", "next_site_eV": 0.99, "neighbours_there_Å": "O 1.95, O 1.98, O 1.99, O 2.17", "guest_moves_Å": 3.7, "film's_largest_move_Å": 0.8}], "film's_bonds_changed_at_the_end": {"broken": {"Ta–O": 1}}, "lasting_change_in_the_film_eV": 0.0}}}, "run_times": ["further relaxations at one charge, in r²SCAN at the searches' cutoff, in our DFT code, 3 runs (106 atoms): 1,340 to 2,520 s each on 8 vCPUs (AMD EPYC 9755).", "a stretch of the search for hops, in r²SCAN at the searches' cutoff, in our DFT code, 5 runs (106 atoms): 2,522 to 7,434 s each on 16 vCPUs (AMD EPYC, Intel Xeon, Intel Xeon Platinum 8259CL).", "single points in r²SCAN, with the search for lower states, in our DFT code, 9 runs (105 to 106 atoms): 377 to 2,162 s each on 8 vCPUs (AMD EPYC, Intel Xeon).", "single points in r²SCAN, then r²SCAN+rVV10, then PBEsol, with the search for lower states, in our DFT code, 8 runs (106 atoms): 123 to 507 s each on 8 vCPUs (AMD EPYC, Intel Xeon).", "single points in HSE06, then DD-PBE0, with the search for lower states, in our DFT code, 8 runs (106 atoms): 17 to 28 s each on one H100.", "relaxations of the film with the guest taken out, in r²SCAN at the searches' cutoff, in our DFT code, 3 runs (105 atoms): 131 to 1,027 s each on 4 vCPUs (AMD EPYC, Intel Xeon).", "bands that could complete a lower chain, in r²SCAN at the searches' cutoff, in our DFT code, 2 runs (106 atoms): 30 to 36 s each on one H100."]}